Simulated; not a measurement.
{"formula": "AuSn4SeS2", "space_group": "P2/m", "property": "optical response and colour of a metal", "method": {"name": "r²SCAN", "program": "dft", "known_error": "In our tests on 21 metals, its reflectance near 633 nm missed the measured one by 4 percentage points in the median, but by 19 to 28 in copper, TiN and AuAl₂, and in an earlier test by 38 in VN."}, "notes": ["The spectrum is that of independent particles, without local fields or spin–orbit coupling. The free electrons' damping isn't calculated, but taken as 0.1 eV. The transitions between bands are smeared by 0.1 eV, and their lifetimes, which would smooth peaks and dips, are left out.", "A reflectance is a flat surface's at normal incidence, and the colour is that of its mirror reflection in daylight. They and ε are means over polarisations. The film is free-standing and has that mean ε, and the sunlight is AM1.5G. The sphere is far smaller than the wavelength, and a value for a range is a mean over photon energy. The dip is the lowest clear local minimum from 390 to 750 nm, and its place is only rough.", "The lowest plasmon is taken as the first energy at which ε₁ rises through zero with an ε₂ under 2, or under 5 if that zero is sharp. The strongest peak of energy loss can lie far higher. Over 8 eV ε₁ often grazes zero, so the plasmon can be many eV wide, and another zero could have counted. Its energy hasn't been tested against measurement."], "values": {"unscreened_plasma_energy_of_free_electrons_eV": 4.19, "least_unscreened_plasma_energy_over_polarisations_eV": 4.04, "polarisation_of_plasmon_and_onset": "none, as they are those of the mean ε", "lowest_plasmon_eV": 15.75, "interband_onset_eV": null, "reflectance_percent": {"450 nm": 60, "550 nm": 57, "633 nm": 59, "650 nm": 60}, "permittivity_at_633_nm": {"ε1": -4.0, "ε2": 24}, "dip_in_reflectance": {"wavelength_nm": 520, "reflectance_percent": 56}, "interband_ε2": {"0.5 eV": 65, "0.75 eV": 34, "1 eV": 31, "1.25 eV": 32, "1.5 eV": 32, "2 eV": 23, "3 eV": 16, "5 eV": 5.7}, "plasmonic_quality_−ε1/ε2_at_633_nm": 0.17, "colour_CIELAB": {"L*": 80, "a*": 2, "b*": -2, "C*": 3}, "sunlight_absorbed_by_an_opaque_piece_percent": 38, "daylight_through_a_10_nm_film_percent": 20, "width_of_hyperbolic_range_eV": 0.0, "absorption_of_a_small_sphere_in_water_um2_per_um3": {"400 to 700 nm": 13, "700 to 1350 nm": 4.5}, "mean_interband_ε2_from_800_to_2500_nm": 35}, "structure": {"cell": {"a": 7.132, "b": 3.973, "c": 7.193, "beta": 107.82}, "sites": [["Au", "1a", 0, 0, 0], ["Sn", "2m", 0.2376, 0, 0.7483], ["Sn", "2n", 0.2377, 0.5, 0.2473], ["Se", "1e", 0.5, 0.5, 0], ["S", "1f", 0, 0.5, 0.5], ["S", "1g", 0.5, 0, 0.5]], "relaxed_in": "r²SCAN", "starting_structure": "a calculated one from the Alexandria database"}, "ground_state": {"method": "r²SCAN", "program": "dft", "energy_above_hull_meV_per_atom": 113, "magnetic_order": "none"}, "notes_on_the_results": {"notes": ["The free electrons' plasma energy is 4.19 eV (4.3 at 15° from a, 4.2 along b and 4.0 at 33° from c). The mean ε₁ first rises through zero at 1.04 eV, but with an ε₂ of 33 that is too damped to count as a plasmon. The lowest zero that is sharp, or has little loss, is the plasmon at 15.75 eV.", "The mean ε₂ of the transitions between bands is already over 1 at 0.3 eV, the lowest energy that is looked at, so no onset is given. A clear window, in which it stays under 1 just above the plasmon, is looked for only where the plasmon lies under 5 eV.", "At 633 nm, by axis, ε is −6.9 + 25i along b, −5.9 + 26i at 46° from a and 0.82 + 21i at 28° from c. Depending on the polarisation, the reflectance runs from 54 to 63%, a contrast of 9 points.", "The absorption of a small sphere of it in water has no strong, clear peak between 0.5 and 5 eV, but rises to 94 μm² per μm³ by 5 eV. The sphere's plasmon needs ε₁ near −3.5 and a small ε₂.", "From 0.81 eV to 1.60 eV, ε₁ is negative for one polarisation and positive for another, and that is the widest of several such stretches. But to count as hyperbolic it has to be larger in size than ε₂ in both, and no such range is 0.05 eV wide. Within that stretch it comes nearest at 1.04 eV, where ε is −23 + 35i at 33° from a and 16 + 28i along b."]}, "run_times": {"this_property": ["r²SCAN single point with independent-particle optics (8 atoms, 300 k-points, 150-point k-mesh for the optics, 108 bands, k·p interpolation between the k-points): 83 s on 4 vCPUs (AMD EPYC)."]}}